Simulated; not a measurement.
{"formula": "Na(CH4ON2)Cl·H2O", "space_group": "C2", "property": "Seebeck coefficient against doping and temperature", "of": {"carriers": "electrons"}, "method": {"name": "Boltzmann equation at a constant relaxation time, on HSE06's bands with spin–orbit coupling, as our own script fitted them to its levels and r²SCAN's", "program": "The DFT code and BoltzTraP2 26.3.1", "known_error": "In our only tests with gaps over 1 eV in r²SCAN, on three oxides and TiCoSb, whose gaps reach 2.2 eV, it fell short of all 14 measured coefficients, typically by a third. Our checks add no k-points between the lines that a note describes, so a value can occasionally be off by several times what they show, above all where many bands cross near an edge, as in a supercell."}, "notes": ["Each mass is that of one parabolic band with as many electrons and the same conductivity or Seebeck coefficient.", "The values without an axis are for grains of all orientations side by side. In so low a symmetry the axes are the conductivity's principal ones, which are found anew at each doping and temperature.", "While one sign of carrier conducts, the coefficient depends on how the relaxation time changes with energy, and not on its length. The second set of values has scattering in proportion to the density of states, which in doped crystals missed measurements by more, nearly always falling short, and sometimes had the wrong sign.", "The highest power factor is sought among the dopings of 10¹⁷ to 10²¹ per cm³ that give the coefficient the carriers' own sign, and leave the Fermi level within 0.5 eV of the gap.", "Doping only moves the Fermi level in the static crystal's bands, which is crude at 10²¹ per cm³. Phonon drag and polarons are left out, and whether the crystal can be so doped or so heated isn't calculated.", "The remaining notes are on the crystal's structure and ground state.", "The gap in r²SCAN+rVV10 is typically 20 to 30% too narrow, by our tests."], "caution": "Some of these results are doubtful; see the notes after them.", "structure": {"cell": {"a": 18.275, "b": 5.074, "c": 6.353, "beta": 109.27}, "sites": [["Na", "4c", 0, 0, 0.2379], ["C", "4c", 0.1622, 0.7943, 0.1704], ["O", "2a", 0, 0.3517, 0], ["O", "2b", 0, 0.6836, 0.5], ["O", "4c", 0.0895, 0.8001, 0.0839], ["N", "4c", 0.1976, 0.6233, 0.3338], ["N", "4c", 0.2073, 0.963, 0.105], ["H", "4c", 0.0433, 0.4763, 0.0413], ["H", "4c", 0.0441, 0.563, 0.5461], ["H", "4c", 0.165, 0.4971, 0.389], ["H", "4c", 0.1823, 0.0683, 0.9642], ["H", "4c", 0.2559, 0.6006, 0.3861], ["H", "4c", 0.2343, 0.4527, 0.8289], ["Cl", "4c", 0.117, 0.2161, 0.6066]], "relaxed_in": "r²SCAN+rVV10", "starting_structure": "a measured one from the Crystallography Open Database"}, "values": {"net_doping_per_cm3": [1e+18, 1e+19, 1e+20, 1e+21], "seebeck_coefficient_microvolt_per_K": {"300 K": [-422, -229, -77, null], "600 K": [-512, -316, -138, null], "900 K": [-565, -368, -181, null]}, "seebeck_coefficient_with_scattering_by_density_of_states_microvolt_per_K": {"300 K": [-379, -189, -50, null], "600 K": [-464, -269, -98, null], "900 K": [-514, -318, -135, null]}, "seebeck_coefficient_by_axis_microvolt_per_K": {"best conducting": {"300 K": [-422, -229, -78, null], "600 K": [-512, -316, -139, null], "900 K": [-566, -369, -183, null]}, "second": {"300 K": [-422, -229, -77, null], "600 K": [-511, -315, -137, null], "900 K": [-564, -367, -180, null]}, "third": {"300 K": [-422, -229, -77, null], "600 K": [-511, -315, -137, null], "900 K": [-564, -366, -180, null]}}, "conductivity_over_relaxation_time_1e18_per_ohm_m_s": {"300 K": [0.048, 0.48, 4.6, null], "600 K": [0.047, 0.47, 4.5, null], "900 K": [0.045, 0.45, 4.4, null]}, "conductivity_over_relaxation_time_by_axis_1e18_per_ohm_m_s": {"best conducting": {"300 K": [0.051, 0.5, 4.8, null], "600 K": [0.049, 0.49, 4.8, null], "900 K": [0.047, 0.47, 4.6, null]}, "second": {"300 K": [0.049, 0.49, 4.7, null], "600 K": [0.048, 0.47, 4.6, null], "900 K": [0.046, 0.46, 4.4, null]}, "third": {"300 K": [0.045, 0.45, 4.3, null], "600 K": [0.044, 0.43, 4.2, null], "900 K": [0.042, 0.42, 4.0, null]}}, "fermi_level_above_the_conduction_band_bottom_eV": {"300 K": [-0.06, 0.0, 0.13, null], "600 K": [-0.18, -0.06, 0.11, null], "900 K": [-0.32, -0.14, 0.08, null]}, "conductivity_mass_in_electron_masses": {"300 K": [0.58, 0.58, 0.61, null], "600 K": [0.6, 0.61, 0.63, null], "900 K": [0.63, 0.63, 0.65, null]}, "seebeck_mass_in_electron_masses": {"300 K": [0.57, 0.57, 0.58, null], "600 K": [0.58, 0.58, 0.58, null], "900 K": [0.58, 0.58, 0.58, null]}, "highest_power_factor_over_relaxation_time_1e10_W_per_m_K2_s": {"300 K": 3.1, "600 K": 8.6, "900 K": 15}, "doping_at_that_power_factor_per_cm3": {"300 K": 4e+19, "600 K": 1e+20, "900 K": 2e+20}, "seebeck_coefficient_at_that_power_factor_microvolt_per_K": {"300 K": -133, "600 K": -133, "900 K": -143}, "gap_of_these_bands_eV": 6.57}, "ground_state": {"method": "r²SCAN+rVV10", "program": "dft", "energy_above_hull_meV_per_atom": 20, "magnetic_order": "none"}, "notes_on_the_results": {"notes": ["The bands are r²SCAN's, corrected by a fit to HSE06's own levels at 43 k-points. Near the edges the fit misses a point that is left out of it by about 3 meV, on average.", "The bands have a gap of 6.57 eV, against a gap of 5.62 eV in r²SCAN with spin–orbit coupling.", "Within 0.3 eV of their bottom, the conduction bands have minima at Γ (one valley).", "The sums count the calculated bands' states within 1.2 eV of the band edges, with BoltzTraP2's limit on the Fermi function's argument (fd._FD_XMAX) set to 60. For the second set, our script finds the mean squared velocity at each energy in bins of 0.005 meV, on up to eight randomly shifted k-meshes.", "BoltzTraP2 interpolated the bands from 1,313 k-points that symmetry leaves distinct, and misses further points near the edges by about 1 meV. The crystal's lattice planes lie up to 8.6 Å apart, so each k-point near a band edge was put on a line of 16 across the zone, at right angles to those planes. As a check, the sums were repeated with lines of half as many, and with a Fourier series that is smoother from one line to the next, each time with other random shifts. That changes the given tables of Seebeck coefficients and conductivities by 3% or less, with a coefficient's size taken as at least 86 μV/K and at most 500.", "A null Seebeck coefficient at one doping is where the Fermi level would lie over 0.5 eV beyond the gap, which wasn't calculated.", "The remaining notes are on the crystal's structure and ground state.", "Its volume ends 6% smaller than in the measured structure from which it began. The calculation leaves out thermal and zero-point expansion."]}, "run_times": {"this_property": ["r²SCAN single point (26 atoms, 36 k-points): 12 s on 4 vCPUs (AMD EPYC).", "r²SCAN single point (26 atoms, 144 k-points): 9 s on 16 vCPUs (AMD EPYC).", "r²SCAN single point with band energies (26 atoms, 36 k-points, bands at 86 k-points): 14 s on 16 vCPUs (AMD EPYC).", "r²SCAN single point with band energies (26 atoms, 36 k-points, bands at 14 k-points): 16 s on 4 vCPUs (AMD EPYC).", "r²SCAN+SOC single point with band energies, 6 runs (26 atoms, 36 k-points): from 15 s (bands at 6 k-points) to 51 s (bands at 111 k-points) on 16 vCPUs (AMD EPYC), summing to 3.4 min.", "Gaussian-process model of a hybrid's correction to the bands, 3 runs: 2 to 3 s each on 4 vCPUs (AMD EPYC), summing to 8 s.", "HSE06+SOC single point with band energies, 2 runs (26 atoms, 15 k-points, light settings): 2.0 min (bands at 16 k-points) and 2.6 min (bands at 21 k-points) on 16 vCPUs (AMD EPYC).", "r²SCAN+SOC single point with band energies, 8 runs (26 atoms, 36 k-points): from 84 s to 3.3 min (both of those: bands at 132 k-points) on 16 vCPUs (Intel Xeon), summing to 18 min.", "BoltzTraP2, band interpolation and Boltzmann transport, 3 runs (26 atoms, 28 bands): from 46 s (665 irreducible k-points) to 59 s (1,313 irreducible k-points) on 4 vCPUs, summing to 2.6 min.", "BoltzTraP2, band interpolation and search for valleys (26 atoms, 28 bands, 265 irreducible k-points): 3 s on 4 vCPUs (AMD EPYC).", "Together these used 7.3 vCPU-hours."]}}